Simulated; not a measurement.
{"formula": "CoPd5Cu6", "space_group": "Immm", "property": "orbital make-up of the electronic states", "method": {"name": "r²SCAN, with Löwdin's projections of the states", "program": "our DFT code", "known_error": "In our tests on 61 crystals, our DFT code and VASP agreed within 0.05 eV on a centre and 1 point on a share nine times in ten, but another choice of orbitals often changes a share by 10 to 60% of itself, and typically moves a centre by 0.1 eV, or by 0.3 for an early metal's d and 0.7 for a metal's p."}, "notes": ["Our DFT code projects the states on free atoms' orbitals, made orthogonal by Löwdin's method, and our own script averages over energy, so counts and shares are approximate.", "A shell's centre is the mean energy of the middle 80% of its filled states, over all its element's atoms, and its marks are the means around their 10% and 90% points. Its count includes its share of the bonds, so a formally empty shell has one too.", "Energies are from the Fermi level, and states are counted down to −12 eV. A shell may have gaps between its marks, so its centre is a mean and needn't be a level. Weight in a distant band can pull a mark far out, and the centre too.", "Densities of states are of both spins, and are converged to about 5%, except beside narrow peaks and in dips. Those at the Fermi level are averaged over about 0.1 eV, so beside a steep edge they take in its tail.", "The rest of the states lies in shells that aren't named, such as most elements' outer s, or in no orbital, as between the atoms. Most metals' empty p shells aren't projected on, so their neighbours' counts and shares take in part of that weight.", "The remaining notes are on the crystal's structure and ground state.", "r²SCAN puts the magnetic metals Cr, Fe and Co too low in energy beside many of their compounds, so one that has been made can seem unstable, most of all where that element is among its competing phases.", "r²SCAN can give a metal moments that are too large, or that the real one lacks, and can choose the wrong order."], "caution": "The crystal's structure or ground state is in some doubt; see the notes after the results.", "values": {"filled_shells": {"Co 3d": {"electrons_per_atom": 7.7, "centre_eV": -2.21, "lower_mark_eV": -4.3, "upper_mark_eV": -0.4}, "Pd 4d": {"electrons_per_atom": 9.5, "centre_eV": -2.67, "lower_mark_eV": -4.7, "upper_mark_eV": -0.7}, "Cu 3d": {"electrons_per_atom": 9.8, "centre_eV": -2.25, "lower_mark_eV": -4.0, "upper_mark_eV": -0.9}}, "states_at_the_fermi_level_per_eV_per_atom": 0.28, "mean_states_per_eV_per_atom_in_ranges_from_the_fermi_level": {"−1.5 to 0 eV": 1.92, "−0.3 to 0 eV": 0.61, "0 to 0.3 eV": 0.24, "0 to 1.5 eV": 0.31}, "shares_at_the_fermi_level_percent": {"Cu 3d": 25, "Pd 4d": 25, "Co 3d": 16, "the rest": 34}, "states_at_the_fermi_level_per_eV_per_atom_of_its_element": {"Co 3d": 0.53, "Pd 4d": 0.17, "Cu 3d": 0.14}}, "structure": {"cell": {"a": 4.198, "b": 5.912, "c": 12.574}, "sites": [["Co", "2a", 0, 0, 0], ["Pd", "2d", 0.5, 0, 0.5], ["Pd", "4i", 0, 0, 0.3353], ["Pd", "4j", 0.5, 0, 0.1699], ["Cu", "4h", 0, 0.262, 0.5], ["Cu", "8l", 0, 0.2435, 0.1633]], "relaxed_in": "r²SCAN", "starting_structure": "a calculated one from the Alexandria database"}, "ground_state": {"method": "r²SCAN", "program": "our DFT code", "energy_above_hull_meV_per_atom": 39, "magnetic_order": "antiferromagnetic"}, "notes_on_the_results": {"notes": ["Within 1.5 eV of the Fermi level the density of states, per eV and atom and averaged over about 0.1 eV, is highest (4.14) at the lower end of that range. Within 1.5 eV of the Fermi level it is lowest (0.23) at +0.25 eV.", "The remaining notes are on the crystal's structure and ground state.", "The crystal's relaxation moved far from the starting structure."]}, "run_times": {"this_property": ["Our DFT code, r²SCAN single point with density of states (24 atoms, 9×9×9 k-mesh, 17×17×17 k-mesh for the density of states, spin-polarised): 54 min on 16 vCPUs (Intel Xeon)."]}}